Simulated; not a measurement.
{"formula": "Na5CoO2(CO3)", "space_group": "P2", "property": "effective masses", "method": {"name": "r²SCAN+U without spin–orbit coupling or phonons, as the bare bands' conductivity masses, averaged over each edge's carriers at 300 K", "program": "The DFT code and BoltzTraP2 26.3.1"}, "notes": ["A carrier's mass is the harmonic mean over directions.", "The distance to the next band is the least at one k-point, among the states within 0.1 eV of the edge.", "The moments are held in their order, which a real crystal may have lost at 300 K. Another order, even of nearly the same energy, can halve or double a heavy mass.", "Values are capped at 50 mₑ. A heavier mass is only rough, and the interpolation's noise can make it far too light.", "These masses can depend strongly on the U, and with the same U two codes differed by a quarter in one of our tests. Real carriers in such a crystal may hop as small polarons, which are left out.", "The remaining notes are on the crystal's structure and ground state.", "In our tests on oxides, the gap in r²SCAN with a U missed measured ones by 0.5 eV on average, and was about as often too wide as too narrow.", "r²SCAN+U can choose the wrong magnetic order, or give one to a crystal that really has none.", "With a U, an order of the d orbitals can distort a crystal far more than it really does."], "caution": "Some of these results are doubtful; see the notes after them.", "values": {"electron_mass_mₑ": 1.1, "electron_masses_by_direction_mₑ": {"along b": 0.56, "along a": 1.2, "normal to the ab plane": "over 50"}, "electron_density_of_states_mass_mₑ": 2.4, "effective_density_of_conduction_states_at_300_K_per_cm3": 9.5e+19, "distance_to_the_next_conduction_band_of_its_spin_eV": 0.21, "hole_mass_mₑ": 19, "hole_masses_by_direction_mₑ": {"along a": 7.0, "along b": "over 50", "normal to the ab plane": "over 50"}, "hole_density_of_states_mass_mₑ": 14, "effective_density_of_valence_states_at_300_K_per_cm3": 1.2e+21, "distance_to_the_next_valence_band_of_its_spin_eV": 0.0}, "structure": {"cell": {"a": 4.495, "b": 4.768, "c": 8.398, "beta": 94.12}, "sites": [["Na", "1a", 0, 0, 0], ["Na", "2e", 0.0072, 0.5384, 0.7275], ["Na", "2e", 0.4782, 0.0298, 0.2501], ["Co", "1b", 0, 0.0419, 0.5], ["C", "1c", 0.5, 0.4876, 0], ["O", "1c", 0.5, 0.2184, 0], ["O", "2e", 0.0199, 0.0425, 0.7123], ["O", "2e", 0.3653, 0.6216, 0.1074]], "relaxed_in": "r²SCAN+U (U = 2.3 eV on Co)", "starting_structure": "a calculated one from the Materials Project"}, "ground_state": {"method": "r²SCAN+U", "program": "dft", "energy_above_hull_meV_per_atom": 37, "magnetic_order": "antiferromagnetic"}, "notes_on_the_results": {"notes": ["Electrons: 0.56 mₑ along b, 1.22 along a and 1300 normal to the ab plane, with a harmonic mean of 1.15. Their density-of-states mass, with all bands and valleys, is 2.43 mₑ. At the edge's own wavevector, the next band of its spin lies 0.28 eV higher. Among the states within 0.1 eV of the edge, that vertical distance falls to about 0.21 eV.", "Holes: 6.96 mₑ along a, 72 along b and 660 normal to the ab plane, with a harmonic mean of 18.9. Their density-of-states mass, with all bands and valleys, is 13.5 mₑ. At the edge's own wavevector, the next band of its spin lies 0.08 eV lower. Among the states within 0.1 eV of the edge, that vertical distance falls to zero.", "The magnetic cell is twice as large as the crystal's primitive cell. That folds the bands, so the next band can be the same one, brought from another wavevector.", "The remaining notes are on the crystal's structure and ground state.", "The crystal's relaxation began in space group Pmm2 with 12 atoms in the primitive cell, and didn't keep that symmetry.", "The lowest calculated mixture of competing phases rests on the fitted energy of Co, with which that metal's compounds are usually off by 0.1 eV for each of its atoms, and seldom by over 0.3. Alloys and other metal-rich compounds of Co are left out in r²SCAN+U, and one of them might lower the mixture."], "on_the_method": {"known_error": "We have no test on magnets or on bands as narrow as its holes', whose masses depend strongly on the functional and the U, and whose real carriers often hop as small polarons."}}, "run_times": {"this_property": ["r²SCAN+U single point with band energies, 5 runs (24 atoms, 100 k-points, spin-polarised): from 35 s (bands at 44 k-points) to 3.7 min (bands at 320 k-points) on 16 vCPUs (Intel Xeon), summing to 12 min.", "BoltzTraP2, band interpolation and Boltzmann transport (24 atoms, 12 bands, 550 irreducible k-points): 9 s on 4 vCPUs (AMD EPYC).", "Together these used 3.2 vCPU-hours."]}}